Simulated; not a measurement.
{"formula": "La5PtTe4", "space_group": "I4/mmm", "property": "plasma frequency and Fermi velocity", "method": {"name": "r²SCAN+rVV10", "program": "The DFT code and BoltzTraP2 26.3.1", "known_error": "In our tests on 28 metals, its plasma frequencies missed the measured ones by 13% in the median and were mostly too high, most of all in the magnets Fe and FeSn, at 1.7 and 2.6 times the measured."}, "notes": ["BoltzTraP2 interpolated the bands from 456 irreducible k-points. The sums over the Fermi surface are at 300 K, without spin–orbit coupling. The plasma frequency is Drude's, unscreened. All electrons are taken to have one mean free path λ, which isn't calculated. Correlations that make electrons heavier are left out."], "values": {"plasma_frequency_eV": 2.47, "rms_fermi_velocity_1e5_m_per_s": 3.18, "resistivity_times_mean_free_path_1e-16_ohm_m2": 28.5, "lowest_plasma_frequency_eV": 1.59, "highest_plasma_frequency_eV": 2.81, "resistivity_times_mean_free_path_along_best_axis_1e-16_ohm_m2": 23.4, "resistivity_times_mean_free_path_along_worst_axis_1e-16_ohm_m2": 50.4}, "structure": {"cell": {"a": 4.532, "c": 31.751}, "sites": [["La", "2a", 0, 0, 0], ["La", "4e", 0, 0, 0.2049], ["La", "4e", 0, 0, 0.4121], ["Pt", "2b", 0, 0, 0.5], ["Te", "4e", 0, 0, 0.102], ["Te", "4e", 0, 0, 0.3072]], "relaxed_in": "r²SCAN+rVV10", "starting_structure": "a calculated one from the Alexandria database"}, "ground_state": {"method": "r²SCAN+rVV10", "program": "dft", "energy_above_hull_meV_per_atom": 45, "magnetic_order": "none"}, "notes_on_the_results": {"notes": ["The plasma frequency is 2.81 eV in the ab plane and 1.59 along c, with a root mean square of 2.47. On their own k-mesh, these sums have 0.75 states per eV and atom at the Fermi level.", "The resistivity times λ is 23.4 × 10⁻¹⁶ Ω m² in the ab plane and 50.4 along c, with a harmonic mean of 28.5."]}, "run_times": {"this_property": ["r²SCAN+rVV10 single point with band energies, 7 runs (10 atoms, 144 k-points): from 8 s (bands at 30 k-points) to 42 s (bands at 320 k-points) on 16 vCPUs (AMD EPYC), summing to 3.3 min.", "BoltzTraP2, band interpolation and Boltzmann transport, 4 runs (10 atoms, 6 bands): from 3 s (30 irreducible k-points) to 4 s (456 irreducible k-points) on 4 vCPUs (AMD EPYC), summing to 14 s.", "Together these used 54 vCPU-minutes."]}}